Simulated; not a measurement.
{"formula": "AuAsTeO6", "space_group": "P-31c", "property": "relaxed structure and formation energy", "method": {"name": "r²SCAN", "program": "our DFT code", "known_error": "On oxides and halides in our tests, it missed measured formation enthalpies by 0.07 eV per atom and volumes by 1% on average. Its competing phases and elements may have used any of our builds. Put on one zero, their energies agreed within 0.13 meV per atom in nine of ten, but about one magnetic run in fifty ended in another state."}, "notes": ["A learned potential took the relaxation's first steps, and DFT finished it. No distortion of lower symmetry was looked for, except any that an order of spins or orbitals brings, so the crystal may be unstable against one.", "The values with spin–orbit coupling rest on a further run, with no atom moved. All the others leave it out. In our tests on six compounds, our DFT code and VASP differed by 0.01 eV per atom on average in the coupling's effect on the formation energy.", "The hull is built from a list of measured and predicted phases of these elements, in the same method. Most of those were relaxed by a learned potential and then loosely by DFT, which in a few left the potential's cell as it was.", "In our tests the cohesive energies of 22 transition metals missed by 0.4 eV per atom on average, and a compound carries its elements' errors in proportion.", "Our list of phases has no other structure of this formula, so none was compared."], "caution": "Some of these results are doubtful; see the notes after them.", "structure": {"cell": {"a": 5.04, "c": 10.705}, "sites": [["Au", "2b", 0, 0, 0], ["As", "2c", "1/3", "2/3", 0.25], ["Te", "2d", "2/3", "1/3", 0.25], ["O", "12i", 0.0136, 0.3844, 0.1513]], "relaxed_in": "r²SCAN", "before_relaxation": {"source": "a guess, made by putting other elements into a known structure and scaling its cell", "space_group": "P-31c", "cell": {"a": 5.076, "c": 10.724}, "sites": [["Au", "2b", 0, 0, 0], ["As", "2c", "1/3", "2/3", 0.25], ["Te", "2d", "2/3", "1/3", 0.25], ["O", "12i", 0.0128, 0.3847, 0.1499]]}}, "values": {"formation_energy_eV_per_atom": -0.777, "energy_above_hull_meV_per_atom": 132, "cohesive_energy_eV_per_atom": 3.62, "band_gap_eV": 0.0, "states_at_fermi_level_per_eV_per_atom": 0.08, "unenhanced_sommerfeld_coefficient_mJ_per_K2_per_mol_of_atoms": 0.18, "density_g_per_cm3": 6.99, "volume_Å3_per_atom": 13.09, "magnetic_order": "none", "formation_energy_with_spin_orbit_eV_per_atom": -0.755, "band_gap_with_spin_orbit_eV": 0.0, "states_at_fermi_level_with_spin_orbit_per_eV_per_atom": 0.11, "dimensions_of_bonding": 3, "is_polar": false, "nearest_neighbours_Å": {"As–O": 1.86, "Te–O": 1.95, "Au–O": 2.5}, "neighbours": {"Au": "6 O at 2.50 Å [AuO₆ octahedron, angles 83 to 97°]", "As": "6 O at 1.86 Å [AsO₆ octahedron, angles 82 to 97°]", "Te": "6 O at 1.95 Å [TeO₆ octahedron, angles 78 to 97°]", "O": "1 As at 1.86 Å, 1 Te at 1.95 Å (As–O–Te 100°) and 1 Au at 2.50 Å"}, "lowest_mixture_of_other_formulas": [{"formula": "AuAsO4", "space_group": "C2/c", "share_of_atoms": 0.444, "formation_energy_eV_per_atom": -0.81, "structure_is_from": "the Materials Project"}, {"formula": "As2Te3O11", "space_group": "P-1", "share_of_atoms": 0.296, "formation_energy_eV_per_atom": -1.152, "structure_is_from": "the Materials Project"}, {"formula": "TeO3", "space_group": "R-3c", "share_of_atoms": 0.222, "formation_energy_eV_per_atom": -0.932, "structure_is_from": "the Materials Project"}, {"formula": "Au", "share_of_atoms": 0.037}], "energy_above_that_mixture_meV_per_atom": 132}, "notes_on_the_results": {"notes": ["The states at the Fermi level are averaged over about 0.1 eV. Its bands overlap so little that this average may be what gives it most of them, so they and the Sommerfeld coefficient are only rough.", "Through its 6 O, Au shares corners with 6 As and 6 Te. Through its 6 O, As shares edges with 3 Te, and corners with 6 Au. Through its 6 O, Te shares edges with 3 As, and corners with 6 Au.", "The formation energy is relative to fcc Au, black As (not its usual form), trigonal Te and O₂ molecules.", "No lower state came from starting with parallel spins.", "It has no gap, as the valence and conduction bands overlap, by at least 0.09 eV.", "With spin–orbit coupling it has no gap, as the valence and conduction bands overlap by at least 0.09 eV. Without it there is none, as they overlap by at least 0.09 eV. The two overlaps come from different k-points, so a change in them needn't all be the coupling's.", "Its bands, in r²SCAN, touch or overlap only slightly, and that functional can close a real gap."]}, "run_times": {"relaxation_and_ground_state": ["The learned potential PET-MAD, first guess at the structure, which DFT may not use (18 atoms): 17 s on 4 vCPUs (AMD EPYC).", "Our DFT code, r²SCAN single point, 4 runs (18 atoms): from 12 s (48 k-points, spin-polarised) to 18 s (108 k-points, spin-polarised, light settings) on 4 vCPUs (AMD EPYC), summing to 55 s.", "Our DFT code, r²SCAN relaxation, 2 runs (18 atoms): 13 s (256 k-points, 6 steps) and 14 s (500 k-points, 3 steps) on 16 vCPUs (AMD EPYC).", "Our DFT code, r²SCAN single point with band energies, 3 runs (18 atoms, 256 k-points): from 11 s (bands at 57 k-points) to 18 s (bands at 397 k-points) on 16 vCPUs (AMD EPYC), summing to 42 s.", "Our DFT code, r²SCAN single point with band energies (18 atoms, 256 k-points, bands at 6 k-points): 17 s on 4 vCPUs (AMD EPYC).", "Our DFT code, r²SCAN single point with density of states (18 atoms, 108 k-points, 864-point k-mesh for the density of states): 10 s on 16 vCPUs (AMD EPYC).", "Our DFT code, r²SCAN+SOC single point with density of states (18 atoms, 108 k-points, 864-point k-mesh for the density of states): 38 s on 16 vCPUs (AMD EPYC).", "Our DFT code, r²SCAN+SOC single point with band energies (18 atoms, 108 k-points, bands at 11 k-points): 21 s on 16 vCPUs (AMD EPYC).", "Together these used 43 vCPU-minutes."]}}